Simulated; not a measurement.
{"formula": "Mn23C6", "space_group": "Fm-3m", "property": "optical response and colour of a metal", "method": {"name": "r²SCAN", "program": "dft", "known_error": "In our tests on 21 metals, its reflectance near 633 nm missed the measured one by 4 percentage points in the median, but by 19 to 28 in copper, TiN and AuAl₂, and in an earlier test by 38 in VN."}, "notes": ["The spectrum is that of independent particles, without local fields or spin–orbit coupling. The free electrons' damping isn't calculated, but taken as 0.1 eV. The transitions between bands are smeared by 0.1 eV, and their lifetimes, which would smooth peaks and dips, are left out.", "A reflectance is a flat surface's at normal incidence, and the colour is that of its mirror reflection in daylight. They and ε are means over polarisations. The film is free-standing and has that mean ε, and the sunlight is AM1.5G. The sphere is far smaller than the wavelength, and a value for a range is a mean over photon energy.", "These are the figures of the magnetic order that is given, and can change much with that order. The plasma energy and colour can be far off if the moments are false. Its magnetic order, with its orbitals, has less symmetry than the structure, and so adds to any difference between polarisations. Domains, or warmth, would average that part out.", "The lowest plasmon is taken as the first energy at which ε₁ rises through zero with an ε₂ under 2, or under 5 if that zero is sharp. The strongest peak of energy loss can lie far higher. Over 8 eV ε₁ often grazes zero, so the plasmon can be many eV wide, and another zero could have counted. Its energy hasn't been tested against measurement.", "The remaining notes are on the crystal's structure and ground state.", "A non-collinear magnetic order, of which none was calculated, may be lower.", "r²SCAN can give a metal moments that are too large, or that the real one lacks, and can choose the wrong order.", "r²SCAN's large moments on Mn made several metals' volumes over 5% too large in our tests."], "caution": "The crystal's structure or ground state is in some doubt; see the notes after the results.", "structure": {"cell": {"a": 10.651}, "sites": [["Mn", "4a", 0, 0, 0], ["Mn", "8c", 0.25, 0.25, 0.25], ["Mn", "32f", 0.384, 0.384, 0.384], ["Mn", "48h", 0, 0.1687, 0.1687], ["C", "24e", 0.2832, 0, 0]], "relaxed_in": "r²SCAN", "starting_structure": "a measured one from the Crystallography Open Database"}, "values": {"unscreened_plasma_energy_of_free_electrons_eV": 1.33, "least_unscreened_plasma_energy_over_polarisations_eV": 1.17, "polarisation_of_plasmon_and_onset": "in the direction in which the crystal conducts best", "lowest_plasmon_eV": 20.46, "interband_onset_eV": null, "reflectance_percent": {"450 nm": 54, "550 nm": 55, "633 nm": 56, "650 nm": 56}, "permittivity_at_633_nm": {"ε1": 5.2, "ε2": 27}, "interband_ε2": {"0.5 eV": 61, "0.75 eV": 53, "1 eV": 44, "1.25 eV": 40, "1.5 eV": 31, "2 eV": 27, "3 eV": 18, "5 eV": 10}, "colour_CIELAB": {"L*": 79, "a*": -1, "b*": 2, "C*": 2}, "sunlight_absorbed_by_an_opaque_piece_percent": 42, "daylight_through_a_10_nm_film_percent": 17, "absorption_of_a_small_sphere_in_water_um2_per_um3": {"400 to 700 nm": 11, "700 to 1350 nm": 3.7}, "mean_interband_ε2_from_800_to_2500_nm": 45}, "ground_state": {"method": "r²SCAN", "program": "dft", "energy_above_hull_meV_per_atom": 94, "magnetic_order": "ferrimagnetic", "kind_of_order_is_decided_in_this_method": false}, "notes_on_the_results": {"notes": ["The free electrons' plasma energy is 1.33 eV (1.4 along c, 1.4 along a and 1.2 along b). The plasmon is given for light polarised in the direction in which the crystal conducts best. That polarisation's ε₁ first rises through zero at 2.90 eV, but with an ε₂ of 18 that is too damped to count as a plasmon. The lowest zero that is sharp, or has little loss, is the plasmon at 20.46 eV.", "For light polarised in the direction in which the crystal conducts best, the ε₂ of the transitions between bands is already over 1 at 0.3 eV, the lowest energy that is looked at, so no onset is given. A clear window, in which it stays under 1 just above the plasmon, is looked for only where the plasmon lies under 5 eV.", "The absorption of a small sphere of it in water has no strong, clear peak between 0.5 and 5 eV, but rises to 51 μm² per μm³ by 5 eV. The sphere's plasmon needs ε₁ near −3.5 and a small ε₂.", "From 3.20 eV to 3.30 eV, ε₁ is negative for one polarisation and positive for another, and that is the widest of several such stretches. But to count as hyperbolic it has to be larger in size than ε₂ in both, and no such range is 0.05 eV wide. Within that stretch it comes nearest at 3.28 eV, where ε is −0.11 + 17i along b and 0.15 + 18i along a.", "The remaining notes are on the crystal's structure and ground state.", "The magnetic order is undecided, since the lowest states are too close to rank with confidence.", "In its magnetic order, a distortion strains the crystal by up to 0.4% and shifts atoms by up to 0.10 Å, which is averaged out in the structure that is given."]}, "run_times": {"this_property": ["r²SCAN single point with independent-particle optics (29 atoms, 7×7×7 k-mesh, 216 empty bands, spin-polarised): 88 min on 16 vCPUs (AMD EPYC)."]}}